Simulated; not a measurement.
{"formula": "Li4ScUO6", "space_group": "C2", "property": "magnetic ground state among collinear orders", "method": {"name": "r²SCAN+U (U = 1 eV on uranium)", "program": "dft", "known_error": "On oxides and halides of Ce and uranium we have tested it on only two measured magnets, which are too few to give its error."}, "notes": ["The moments are spins alone, and a site's is that within a sphere whose radius is about 0.4 of its atom's shortest bond.", "The values with spin–orbit coupling rest on a further run, with no atom moved and the spins started along c. All the others leave it out. A small change in an actinide's spin doesn't show that the coupling matters little.", "The moments on uranium are the spins alone, without the orbital moment, which opposes the spin and is usually as large or larger. The real moments on uranium, and their order, may be quite different, or they may vanish.", "In our tests on UO₂, CeO₂ and CeF₃, the gap in r²SCAN+U was about 1 to 3 eV too narrow (against the measured gaps in Chen and Kaltsoyannis, J. Phys. Chem. C 126, 11426, 2022; Lukens et al., Chemical Science, 2023; and Itoh et al., Journal of Luminescence, 2009).", "With spin–orbit coupling a gap in r²SCAN+U is usually too narrow, so it needn't be nearer the real one than the gap without."], "caution": "Some of these results are doubtful; see the notes after them.", "structure": {"cell": {"a": 5.436, "b": 9.568, "c": 5.194, "beta": 108.74}, "sites": [["Li", "2a", 0, 0, 0], ["Li", "2a", 0, 0.2987, 0], ["Li", "2a", 0, 0.6887, 0], ["Li", "2b", 0, 0.1589, 0.5], ["Sc", "2b", 0, 0.8272, 0.5], ["U", "2b", 0, 0.4944, 0.5], ["O", "4c", 0.2274, 0.6642, 0.7406], ["O", "4c", 0.2475, 0.8339, 0.2617], ["O", "4c", 0.2408, 0.9856, 0.7281]], "relaxed_in": "r²SCAN+U (U = 1 eV on uranium)", "starting_structure": "a calculated one from the Open Quantum Materials Database"}, "values": {"magnetic_order": "ferromagnetic", "kind_of_order_is_decided_in_this_method": false, "net_moment_μB_per_formula_unit": 1.0, "magnetisation_T": 0.091, "site_moments_μB": {"U": 0.88}, "with_spin_orbit": {"sizes_of_spin_moments_μB": {"U": 0.82}, "net_spin_moment_μB_per_formula_unit": 0.94}, "without_it_on_the_same_k_points": {"sizes_of_spin_moments_μB": {"U": 0.88}, "net_spin_moment_μB_per_formula_unit": 1.0}, "list_of_orders": [{"order": "parallel spins", "energy_meV_per_magnetic_atom": 0}, {"order": "spins opposed in all of the U–U pairs at 5.19 Å, none at 5.44 Å and none at 5.50 Å", "energy_meV_per_magnetic_atom": 0.0}, {"order": "spins opposed in none of the U–U pairs at 5.19 Å, none at 5.44 Å and all at 5.50 Å", "energy_meV_per_magnetic_atom": 0.4}, {"order": "spins opposed in all of the U–U pairs at 5.19 Å, none at 5.44 Å and all at 5.50 Å", "energy_meV_per_magnetic_atom": 0.6}]}, "ground_state": {"method": "r²SCAN+U", "program": "dft", "energy_above_hull_meV_per_atom": 48}, "notes_on_the_results": {"notes": ["By their coarse meshes of k-points, the list's energies can be several meV off.", "The lowest orders that were compared lie within 1 meV per magnetic atom of each other, so in this method the crystal would order only below about 10 K, if at all, unless other pairs of spins couple more strongly.", "The magnetic order is undecided, since the lowest states are too close to rank with confidence. One of them has opposed spins and no net moment, and the values are for another.", "This is the lowest state found from seven collinear starts. The list's distances and energies, per U, are from rougher runs with fewer k-points, on the structure relaxed from parallel spins. With the full k-points, and relaxed only where that promised a gain, the best other state lies within 0.1 meV per U of it. The list leaves out further states, from +0.6 up.", "The electrons with a U may settle in several states, and this is the lowest that a search found in this cell."]}}